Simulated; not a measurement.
{"material": "amorphous Sb₁₈Ga₈Te₇₄", "family": "selector and phase-change alloys", "design": {"base": "Te", "second": "Sb", "second_percent": 18, "third": "Ga", "third_percent": 8, "fourth": null, "fourth_percent": 0}, "nominal_atomic_percent": {"Ga": 8.0, "Sb": 18.0, "Te": 74.0}, "method": "One cell of this glass, which learned potentials quenched from the melt and DFT then relaxed. One cell's values scatter about the glass's. The melts were cooled under a load, which was chosen to bring six trial glasses near their measured densities. So fast a quench leaves more disorder than a real glass has, and the composition may really crystallise or unmix. VASP then calculated the cells in r²SCAN+rVV10 at one k-point, without spin. A cell counts as relaxed if no force is over 0.15 eV/Å. A learned potential proposes how the ions follow a strain or a field, and directions in which it slides are pinned. That can leave one cell's modulus a fifth too high. The moduli are Voigt's averages, an upper bound. Neighbours are counted within 0.4 Å of the sum of their covalent radii but not across four-membered rings, and their means are over the atoms. The mean bond length averages each kind of bond's median. The formation energy is from the elements' crystals and molecules, whose runs had their own cutoff and k-meshes, with no correction. The electrons' responses are plain r²SCAN's. The spectrum is of independent electrons on a finer mesh, with the empty bands raised by HSE06's shift. Tauc's line is fitted where α is 100,000 to 400,000 per cm. The index is at 1550 nm, from that spectrum alone. The index leaves out the defects' absorption, below the Tauc gap or under 0.25 eV in r²SCAN. A nearly gapless cell's index can be a fifth from the others'.", "check_against_measurements": {"summary": "Against measurements on chalcogenide films and glasses, this method's mean error, and its root-mean-square error in a change, were: density 3% low and 4% (32 cases, and 1 with no value); Young's modulus 14% low and 20% (32 cases); index 7% high and 11% (18 cases); dielectric constant κ 4% high and 24% (8 cases, and 2 with no value); Tauc gap 22% low and 29% (27 cases). Over amorphous materials of all sorts, they were 1% high and 2% for 50 bond lengths, and 1% high and 13% for 53 coordination numbers. Between like materials the Tauc gap did no better than predicting no change. There were too few cases to judge dielectric constant κ. No formation energy or thermal conductivity was compared.", "properties": {"density": {"bar": "met", "least_change_taken_as_resolved": "10%"}, "Young's modulus": {"bar": "missed, with an error in a change of 20%, against a bar of 13% and 44% for predicting no change", "least_change_taken_as_resolved": "22%"}, "refractive index": {"bar": "missed, with an error in a change of 11%, against a bar of 3.5% and 22% for predicting no change", "least_change_taken_as_resolved": "13%"}, "mean bond length": {"bar": "missed, with an error in a change of 2.7% among films, against a bar of 2% and 22% for predicting no change", "least_change_taken_as_resolved": "4%"}, "mean coordination number": {"bar": "missed, with an error in a change of 13% (15% among films), against a bar of 10% and 69% for predicting no change", "least_change_taken_as_resolved": "17%"}}, "failed": {"Tauc gap, between like materials": "an error in a change of 29%, against a bar of 9% and 24% for predicting no change"}}, "atoms_in_the_cell": {"Ga": 8, "Sb": 18, "Te": 74}, "density_g_per_cm3": 5.739, "youngs_modulus_gpa": 20.795, "mean_coordination": 2.66, "mean_bond_length_angstrom": 2.832, "formation_energy_ev_per_atom": -0.032, "refractive_index": 4.919, "tauc_gap_ev": 0.632, "bulk_modulus_gpa": 17.551, "shear_modulus_gpa": 7.982, "hse06_gap_between_levels_at_gamma_ev": 0.507, "failures": ["It gave no response to a field. Its Born charges missed their sum rule by over 0.1 e an atom, as a stalled run's can, and it is left out."], "structure_from_the_learned_potential": {"cubic_cell_side_angstrom": 15.006, "positions_angstrom": {"Ga": [[5.462, 0.761, 11.634], [14.336, 10.311, 0.916], [4.292, 8.336, 2.469], [0.968, 1.387, 7.9], [8.498, 4.375, 1.727], [1.872, 14.585, 11.488], [3.546, 0.008, 0.101], [12.287, 9.99, 4.339]], "Sb": [[12.343, 4.971, 1.432], [11.5, 9.618, 7.94], [8.912, 7.865, 2.642], [9.734, 13.366, 8.327], [11.169, 1.276, 0.238], [13.554, 5.319, 8.447], [4.413, 4.346, 4.046], [7.135, 9.504, 14.353], [10.253, 10.969, 11.773], [2.195, 10.678, 9.968], [12.519, 7.173, 11.612], [0.13, 1.891, 14.811], [13.774, 13.035, 9.578], [12.399, 12.52, 3.468], [4.152, 7.123, 10.471], [5.205, 9.736, 7.21], [7.797, 0.168, 1.003], [6.301, 11.134, 3.292]], "Te": [[11.1, 6.73, 9.149], [11.444, 7.765, 0.765], [1.23, 12.561, 7.793], [8.764, 10.514, 1.434], [9.989, 9.131, 5.232], [13.55, 8.335, 2.58], [7.847, 11.602, 6.009], [12.865, 10.27, 10.439], [4.891, 5.517, 12.731], [6.282, 2.397, 8.653], [13.678, 6.514, 5.869], [10.135, 4.996, 3.665], [11.746, 3.643, 6.688], [7.813, 7.676, 10.706], [2.975, 6.421, 5.481], [0.381, 3.57, 5.156], [6.426, 2.704, 2.149], [3.727, 9.488, 12.386], [9.093, 14.129, 3.319], [14.452, 5.083, 14.23], [7.35, 11.927, 12.749], [12.568, 12.146, 0.705], [12.189, 0.881, 6.955], [0.296, 0.721, 5.305], [8.847, 10.755, 9.252], [7.393, 5.061, 11.639], [4.075, 13.844, 12.758], [1.126, 14.325, 0.657], [7.258, 6.435, 0.598], [7.056, 4.691, 5.388], [1.512, 11.232, 2.109], [4.95, 11.284, 9.664], [6.71, 14.742, 9.572], [0.001, 7.562, 10.029], [3.798, 2.45, 10.423], [0.142, 12.313, 4.257], [14.705, 9.27, 13.582], [9.302, 1.085, 12.096], [2.669, 8.609, 7.986], [9.199, 13.383, 14.183], [4.247, 1.898, 5.779], [7.553, 1.983, 4.763], [6.292, 8.392, 4.197], [6.905, 7.22, 7.898], [13.005, 0.937, 13.179], [3.757, 2.638, 14.997], [1.166, 2.04, 11.793], [14.018, 9.276, 6.372], [2.052, 3.007, 2.363], [10.18, 1.835, 3.668], [4.959, 5.304, 8.196], [0.154, 12.806, 12.054], [1.786, 5.61, 10.888], [10.27, 3.977, 14.701], [2.843, 0.313, 4.007], [2.142, 8.708, 3.883], [12.909, 4.368, 11.954], [9.668, 8.302, 12.969], [1.34, 5.673, 1.826], [1.487, 3.987, 7.786], [13.204, 1.918, 2.124], [13.775, 1.138, 9.309], [4.684, 10.397, 0.922], [6.907, 2.174, 13.304], [5.735, 13.462, 6.23], [3.91, 11.629, 5.167], [5.325, 14.079, 1.843], [12.045, 12.445, 6.903], [11.112, 13.893, 10.756], [2.083, 8.06, 14.163], [8.998, 3.267, 7.94], [2.778, 14.751, 8.904], [10.185, 3.268, 10.51], [4.257, 6.018, 1.296]]}}, "structure_relaxed_by_dft": {"cubic_cell_side_angstrom": 15.223, "positions_angstrom": {"Ga": [[5.751, 0.763, 11.562], [14.591, 10.305, 0.962], [4.205, 8.323, 2.47], [0.808, 1.64, 8.185], [8.308, 4.337, 1.473], [2.095, 14.978, 11.708], [3.822, 15.089, 15.083], [12.398, 9.996, 4.285]], "Sb": [[12.372, 5.006, 1.425], [11.757, 9.971, 7.946], [8.712, 7.955, 2.849], [9.713, 13.422, 8.5], [11.32, 1.17, 0.35], [13.738, 5.592, 8.557], [4.676, 4.181, 3.867], [7.479, 9.532, 14.499], [10.77, 11.252, 11.852], [2.181, 10.933, 9.934], [12.84, 7.25, 11.898], [0.059, 1.683, 0.088], [13.975, 13.372, 9.643], [12.518, 12.539, 3.427], [4.079, 7.187, 10.623], [5.163, 9.886, 7.301], [7.96, 15.121, 1.196], [6.171, 11.286, 3.256]], "Te": [[11.352, 7.103, 9.44], [11.505, 7.721, 0.859], [1.187, 12.834, 7.979], [8.898, 10.476, 1.541], [10.157, 9.099, 5.298], [13.685, 8.328, 2.56], [7.663, 11.706, 6.407], [13.271, 10.531, 10.4], [4.84, 5.374, 12.734], [6.483, 2.84, 8.66], [13.949, 6.847, 6.01], [9.642, 4.675, 3.718], [11.917, 4.026, 6.604], [8.014, 7.824, 11.163], [2.711, 6.131, 5.266], [0.865, 3.889, 5.22], [6.351, 2.606, 1.914], [3.834, 9.385, 12.519], [9.009, 13.926, 3.604], [14.466, 5.03, 14.652], [7.713, 12.074, 13.092], [12.862, 12.186, 0.68], [12.306, 1.306, 7.04], [0.236, 0.882, 5.674], [9.127, 10.805, 9.507], [7.498, 5.162, 11.806], [4.363, 13.989, 12.661], [1.393, 14.407, 0.531], [7.232, 6.548, 0.555], [7.03, 5.086, 5.367], [1.478, 11.262, 2.296], [4.982, 11.47, 9.687], [6.997, 0.094, 9.368], [15.222, 7.654, 10.241], [4.031, 2.595, 10.535], [0.019, 12.662, 4.215], [15.107, 9.523, 13.778], [9.721, 1.683, 11.758], [2.52, 8.724, 8.152], [9.486, 13.369, 14.71], [4.419, 2.048, 6.015], [7.418, 0.519, 5.043], [6.191, 8.528, 4.267], [7.094, 7.759, 8.187], [13.183, 0.867, 13.516], [4.271, 2.452, 14.835], [2.022, 2.221, 12.727], [14.25, 9.612, 6.324], [1.914, 2.822, 2.566], [9.951, 1.851, 3.876], [5.298, 5.71, 7.694], [0.178, 13.339, 12.154], [1.773, 5.735, 11.252], [10.351, 3.892, 14.945], [2.782, 0.315, 4.594], [2.032, 8.753, 3.901], [13.092, 4.43, 12.232], [9.867, 8.343, 13.304], [1.428, 5.483, 1.943], [1.41, 4.197, 8.046], [13.312, 1.683, 2.243], [13.728, 1.322, 9.45], [4.669, 10.408, 0.975], [7.33, 2.054, 13.211], [5.676, 13.693, 6.425], [3.909, 11.889, 5.059], [5.416, 14.023, 1.66], [12.086, 12.74, 6.961], [11.127, 13.971, 10.989], [2.189, 8.128, 14.364], [9.163, 3.797, 7.863], [2.8, 0.157, 9.139], [10.302, 4.133, 10.474], [4.311, 5.982, 1.268]]}}, "run_times": ["melt and quench on a learned NEP in LAMMPS, and an anneal on PET-MAD-S 1.6, 6 runs (100 atoms): 791 to 1,345 s each on 4 vCPUs (AMD EPYC).", "r²SCAN+rVV10 relaxation in VASP, 6 runs (100 atoms): 1,135 to 2,345 s each on 16 vCPUs (AMD EPYC, Intel Xeon).", "r²SCAN response to a field in VASP, with no result, 2 runs: 117 to 163 s each on 16 vCPUs (AMD EPYC).", "r²SCAN+rVV10 elastic constants in VASP, 6 runs (100 atoms): 860 to 2,281 s each on 16 vCPUs (AMD EPYC, Intel Xeon).", "HSE06 levels in VASP, 4 runs (100 atoms): 221 to 325 s each on 16 vCPUs (AMD EPYC, Intel Xeon).", "r²SCAN optical spectrum in VASP, 4 runs (100 atoms): 373 to 662 s each on 16 vCPUs (AMD EPYC, Intel Xeon).", "r²SCAN response to a field in VASP, 2 runs (100 atoms): 7,244 to 9,372 s each on 16 vCPUs (AMD EPYC).", "r²SCAN+rVV10 force constants in VASP (100 atoms): 733 s on 16 vCPUs (AMD EPYC)."]}